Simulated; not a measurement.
{"formula": "Zr2SiAs3", "space_group": "P-4m2", "property": "plasma frequency and Fermi velocity", "method": {"name": "r²SCAN", "program": "The DFT code and BoltzTraP2 26.3.1", "known_error": "In our tests on 28 metals, its plasma frequencies missed the measured ones by 13% in the median and were mostly too high, most of all in the magnets Fe and FeSn, at 1.7 and 2.6 times the measured."}, "notes": ["BoltzTraP2 interpolated the bands from 440 irreducible k-points. The sums over the Fermi surface are at 300 K, without spin–orbit coupling. The plasma frequency is Drude's, unscreened. All electrons are taken to have one mean free path λ, which isn't calculated. Correlations that make electrons heavier are left out."], "values": {"plasma_frequency_eV": 3.72, "rms_fermi_velocity_1e5_m_per_s": 6.11, "resistivity_times_mean_free_path_1e-16_ohm_m2": 23.5, "lowest_plasma_frequency_eV": 1.66, "highest_plasma_frequency_eV": 4.4, "resistivity_times_mean_free_path_along_best_axis_1e-16_ohm_m2": 17.2, "resistivity_times_mean_free_path_along_worst_axis_1e-16_ohm_m2": 90.0}, "structure": {"cell": {"a": 3.668, "c": 8.272}, "sites": [["Zr", "2g", 0, 0.5, 0.2645], ["Si", "1a", 0, 0, 0], ["As", "1b", 0.5, 0.5, 0], ["As", "2g", 0, 0.5, 0.6146]], "relaxed_in": "r²SCAN", "starting_structure": "a calculated one, made by putting other elements into a structure from the Materials Project or the Crystallography Open Database and relaxing it with the learned potential PET-OMat"}, "ground_state": {"method": "r²SCAN", "program": "dft", "energy_above_hull_meV_per_atom": 33, "magnetic_order": "none"}, "notes_on_the_results": {"notes": ["The plasma frequency is 4.40 eV in the ab plane and 1.66 along c, with a root mean square of 3.72. On their own k-mesh, these sums have 0.26 states per eV and atom at the Fermi level.", "The resistivity times λ is 17.2 × 10⁻¹⁶ Ω m² in the ab plane and 90.0 along c, with a harmonic mean of 23.5."]}, "run_times": {"this_property": ["r²SCAN single point with band energies, 4 runs (6 atoms, 384 k-points): from 14 s (bands at 75 k-points) to 24 s (bands at 320 k-points) on 4 vCPUs (AMD EPYC), summing to 75 s.", "r²SCAN single point with band energies (6 atoms, 384 k-points, bands at 440 k-points): 10 s on 16 vCPUs (AMD EPYC).", "BoltzTraP2, band interpolation and Boltzmann transport, 3 runs (6 atoms, 4 bands): from 4 s (180 irreducible k-points) to 5 s (440 irreducible k-points) on 4 vCPUs (AMD EPYC), summing to 14 s.", "Together these used 8.6 vCPU-minutes."]}}